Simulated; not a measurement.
{"formula": "Sr2CaAu", "space_group": "Pnma", "property": "Bader charges", "method": {"name": "r²SCAN, with Bader's analysis of the density", "program": "our DFT code", "known_error": "In our tests on over 100 crystals, our DFT code's and VASP's mean charges of an element differed by 0.01 e in the median, and by about 0.3 e at most, in perchlorates, where our DFT code's match a calculation with all the electrons."}, "notes": ["A Bader charge is not an oxidation state: in a salt it's usually smaller, and in an alloy it also counts how the atoms share the space.", "Our own script averages the atoms' charges, and gives any maximum of the density on a bond between two like atoms of a non-metal or metalloid to those atoms.", "Electrons between the atoms, as in an electride, count as an atom's unless the density has a maximum there.", "The values leave out spin–orbit coupling."], "values": {"mean_charges_e": {"Sr": 1.08, "Ca": 0.57, "Au": -2.73}, "mean_basin_volumes_Å3": {"Sr": 28.3, "Ca": 34.9, "Au": 62.2}}, "structure": {"cell": {"a": 8.002, "b": 10.584, "c": 7.261}, "sites": [["Sr", "8d", 0.1733, 0.0688, 0.173], ["Ca", "4c", 0.0455, 0.25, 0.6619], ["Au", "4c", 0.3736, 0.25, 0.4707]], "relaxed_in": "r²SCAN", "starting_structure": "a calculated one from the Alexandria database"}, "ground_state": {"method": "r²SCAN", "program": "our DFT code", "energy_above_hull_meV_per_atom": 10, "magnetic_order": "none"}, "run_times": {"this_property": ["Our DFT code, r²SCAN single point with Bader charges (16 atoms, 144 k-points): 21 s on 16 vCPUs (AMD EPYC)."]}}